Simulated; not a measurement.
{"formula": "Ce4O3Cl4", "space_group": "Pmm2", "property": "refractive index and optical absorption", "method": {"name": "r²SCAN+U by independent particles, moved to HSE06's gap, without excitons, local fields, phonons or spin–orbit coupling", "program": "dft", "known_error": "We have no test on magnets, and in our tests on 54 other crystals with direct gaps over 1.2 eV, it missed the refractive index measured below the gap by 3% on average."}, "notes": ["Spin–orbit coupling, which is left out, splits a partly filled f shell, and may change the gap and this spectrum markedly.", "The onsets share the error of HSE06's gap. We have no test on such magnets, and in our tests on 44 magnetic insulators of 3d metals HSE06 missed the measured gap by 0.7 eV on average.", "Coordinates of k are in the reciprocal axes of the conventional cell.", "The remaining notes are on the crystal's structure and ground state.", "In our tests on UO₂, CeO₂ and CeF₃, the gap in r²SCAN+U was about 1 to 3 eV too narrow (against the measured gaps in Chen and Kaltsoyannis, J. Phys. Chem. C 126, 11426, 2022; Lukens et al., Chemical Science, 2023; and Itoh et al., Journal of Luminescence, 2009).", "r²SCAN+U can choose the wrong magnetic order, or give one to a crystal that really has none."], "caution": "Some of these results are doubtful; see the notes after them.", "structure": {"cell": {"a": 4.034, "b": 8.075, "c": 6.943}, "sites": [["Ce", "1a", 0, 0, 0], ["Ce", "1b", 0, 0.5, 0.0142], ["Ce", "2h", 0.5, 0.2479, 0.6481], ["O", "1c", 0.5, 0, 0.8255], ["O", "2g", 0, 0.2571, 0.8274], ["Cl", "1a", 0, 0, 0.4576], ["Cl", "1b", 0, 0.5, 0.4702], ["Cl", "2h", 0.5, 0.251, 0.1919]], "relaxed_in": "r²SCAN+U (U = 1 eV on Ce)", "starting_structure": "a calculated one from the Open Quantum Materials Database"}, "values": {"refractive_index_at_long_wavelengths": 2.36, "electronic_permittivity": 5.55, "refractive_index_at_589_nm": 2.31, "refractive_index_at_589_nm_by_polarisation": {"along a": 2.42, "along b": 2.36, "along c": 2.16}, "birefringence_at_long_wavelengths": 0.12, "birefringence_at_589_nm": 0.253, "abbe_number": null, "onset_of_direct_absorption_at_1_per_μm_eV": 1.54, "onset_above_band_gap_eV": 0.36, "onset_of_direct_absorption_at_10_per_μm_eV": 1.67, "direct_absorption_at_589_nm_per_μm": 4.2, "efficiency_of_an_ideal_solar_cell_0.5_μm_thick_by_direct_absorption_percent": 22.1}, "ground_state": {"method": "r²SCAN+U", "program": "dft", "energy_above_hull_meV_per_atom": 0, "magnetic_order": "ferrimagnetic", "kind_of_order_is_decided_in_this_method": false}, "notes_on_the_results": {"notes": ["Every transition is moved up by 0.90 eV, which makes the least direct gap 1.54 eV, as in HSE06. The band gap in HSE06 is 1.18 eV, and without a phonon or the flip of a spin nothing is absorbed between the two.", "The transition across r²SCAN+U's least direct gap, at the zone-boundary point k = (0, 0, 0.5), is weak: its Kane energy 2|p|²/m is 0.12 eV, as a mean over polarisations (0.00 along a, 0.00 along b and 0.36 along c). No transition at that point up to 3.0 eV higher has a mean Kane energy of 1 eV.", "The polarisations' onsets lie close together: their spread, from where one reaches 1 per μm to where all do, is 0.03 eV.", "Up to 9 eV, the mean ε₂, smoothed by 0.1 eV, has peaks of 3.2 at 1.8 eV, 3.8 at 2.4 eV, 2.6 at 3.4 eV and 1.8 at 5.2 eV.", "Light of 589 nm lies above the direct gap, so the index there is the real part of a complex one, which we haven't tested and which can change fast with the wavelength. The mean index doesn't rise from 656 nm to 486, where it is 2.30 and 2.05, so it has no Abbe number.", "Sunlight (AM1.5G) offers 41.1 mA/cm² above the band gap of 1.18 eV, of which a film 500 nm thick on a mirror, with no reflection at its front, absorbs 27.5 by direct transitions. With only the radiative loss of a perfect absorber with that gap, a film's efficiency would be 22.1%. That is as uncertain as the absorption near the edge.", "The shift exceeds the gap that it corrects, so the strength of the absorption near the edge is uncertain. Where that absorption is strong, the index is uncertain too, even at long wavelengths. In a magnet one shift for all transitions is crude, and those within an ion's own shell, which colour many such crystals, are missing. r²SCAN+U misplaces the f levels of Ce, so the transitions from or to them are unreliable.", "The remaining notes are on the crystal's structure and ground state.", "The lowest calculated mixture of competing phases rests on the fitted energy of Ce, with which that metal's compounds are usually off by 0.1 eV for each of its atoms, and seldom by over 0.3. Alloys and other metal-rich compounds of Ce are left out in r²SCAN+U, and one of them might lower the mixture.", "The magnetic order is undecided, since the lowest states are too close to rank with confidence.", "The gap depends on the order: in r²SCAN+U and on the same k-points, another state, with opposed spins and no net moment, has a gap that is 0.14 eV wider."]}, "run_times": {"this_property": ["HSE06 single point with band energies, with its SCF unconverged (11 atoms, 45 k-points, bands at 10 k-points, spin-polarised): 35 s on 16 vCPUs (AMD EPYC).", "HSE06 single point with band energies, 2 runs (11 atoms, 45 k-points, bands at 10 k-points, spin-polarised): 7.0 to 10 min each on 16 vCPUs (AMD EPYC).", "PBEsol+U single point, 2 runs (11 atoms, 18 k-points, spin-polarised): 15 to 53 s each on 4 vCPUs (AMD EPYC).", "PBEsol+U search for the lowest filling of the orbitals (11 atoms, 18 k-points, spin-polarised, light settings): 66 s on 4 vCPUs (AMD EPYC).", "r²SCAN+U single point with independent-particle optics, 2 runs (11 atoms, 192 k-points, spin-polarised): 3.0 min (1 k-point for the optics, 64 empty bands) and 23 min (92 empty bands, k·p interpolation between the k-points) on 4 vCPUs (AMD EPYC).", "Together these used 6.7 vCPU-hours."]}}